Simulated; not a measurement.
{"formula": "BaAuScSe2S", "space_group": "Cmcm", "property": "relaxed structure and formation energy", "method": {"name": "r²SCAN", "program": "dft", "known_error": "On compounds other than oxides and halides in our tests, it missed measured formation enthalpies by 0.06 eV per atom and volumes by 1.6% on average. Its competing phases and elements may have used any of our builds. Put on one zero, their energies agreed within 0.13 meV per atom in nine of ten, but about one magnetic run in fifty ended in another state."}, "notes": ["A learned potential took the relaxation's first steps, and DFT finished it. No distortion of lower symmetry was looked for, except any that an order of spins or orbitals brings, so the crystal may be unstable against one.", "The values with spin–orbit coupling rest on a further run, with no atom moved. All the others leave it out.", "The hull is built from a list of measured and predicted phases of these elements, in the same method. Most of those were relaxed by a learned potential and then loosely by DFT, which in a few left the potential's cell as it was.", "In our tests the cohesive energies of 22 transition metals missed by 0.4 eV per atom on average, and a compound carries its elements' errors in proportion.", "Our list of phases has no other structure of this formula, so none was compared.", "The gap in r²SCAN is typically 20 to 30% too narrow, by our tests."], "values": {"formation_energy_eV_per_atom": -1.626, "energy_above_hull_meV_per_atom": 93, "cohesive_energy_eV_per_atom": 4.54, "band_gap_eV": 1.13, "gap_is_direct": false, "least_direct_gap_eV": 1.29, "density_g_per_cm3": 6.48, "volume_Å3_per_atom": 24.33, "magnetic_order": "none", "formation_energy_with_spin_orbit_eV_per_atom": -1.625, "band_gap_with_spin_orbit_eV": 1.1, "least_direct_gap_with_spin_orbit_eV": 1.26, "dimensions_of_bonding": 3, "is_polar": false, "nearest_neighbours_Å": {"Au–S": 2.52, "Au–Se": 2.55, "Sc–S": 2.75, "Ba–S": 3.16}, "neighbours": {"Ba": "2 S at 3.16 Å and 6 Se (2 at 3.35 and 4 at 3.42 Å)", "Au": "2 S at 2.52 Å, 2 Se at 2.55 Å and 4 Sc at 3.32 Å [AuS₂Se₂ tetrahedron, angles 108 to 115°]", "Sc": "2 S at 2.75 Å, 4 Se at 2.79 Å and 4 Au at 3.32 Å [ScS₂Se₄ octahedron, angles 84 to 96°]", "Se": "1 Au at 2.55 Å, 2 Sc at 2.79 Å and 3 Ba (1 at 3.35 and 2 at 3.42 Å)", "S": "2 Au at 2.52 Å, 2 Sc at 2.75 Å and 2 Ba at 3.16 Å"}, "shortest_distances_of_other_pairs_Å": {"Ba–Au": 3.68}, "lowest_mixture_of_other_formulas": [{"formula": "BaAu2Se2", "space_group": "I4_1/amd", "share_of_atoms": 0.417, "formation_energy_eV_per_atom": -1.018, "structure_is_by_analogy": true}, {"formula": "BaSc2S4", "space_group": "Pnma", "share_of_atoms": 0.292, "formation_energy_eV_per_atom": -2.314, "structure_is_by_analogy": true}, {"formula": "BaSc2Se4", "space_group": "Pnma", "share_of_atoms": 0.292, "formation_energy_eV_per_atom": -2.126, "structure_is_by_analogy": true}], "energy_above_that_mixture_meV_per_atom": 93}, "structure": {"cell": {"a": 4.093, "b": 13.878, "c": 10.278}, "sites": [["Ba", "4c", 0, 0.2558, 0.25], ["Au", "4c", 0, 0.5351, 0.25], ["Sc", "4a", 0, 0, 0], ["Se", "8f", 0, 0.3662, 0.5404], ["S", "4c", 0, 0.9291, 0.25]], "relaxed_in": "r²SCAN", "before_relaxation": {"source": "a calculated one from the Open Quantum Materials Database", "space_group": "Cmcm", "cell": {"a": 4.117, "b": 13.964, "c": 10.311}, "sites": [["Ba", "4c", 0, 0.2543, 0.25], ["Au", "4c", 0, 0.5332, 0.25], ["Sc", "4a", 0, 0, 0], ["Se", "8f", 0, 0.3663, 0.54], ["S", "4c", 0, 0.9279, 0.25]]}}, "notes_on_the_results": {"notes": ["Through its 6 Se and 2 S, Ba shares faces with 2 Ba, edges with 4 Ba, 3 Au and 6 Sc, and corners with 4 Au and 4 Sc. Through its 2 Se and 2 S, Au shares edges with 3 Ba and 4 Sc, and corners with 4 Ba and 2 Au (Au–S–Au 109°). Through its 4 Se and 2 S, Sc shares edges with 6 Ba, 4 Au and 2 Sc, and corners with 4 Ba and 2 Sc (Sc–S–Sc 138°).", "The formation energy is relative to bcc Ba, fcc Au, hcp Sc (ferromagnetic in r²SCAN, unlike the real metal; the moments lower that metal by about 40 meV per Sc atom), trigonal Se and orthorhombic S₈.", "No moments survive from a start with parallel spins.", "The band gap is indirect, from Γ to the zone-boundary point k = (0, 1, 0). The least direct gap lies at Γ. Here k is in the reciprocal axes of the conventional cell."]}, "run_times": {"relaxation_and_ground_state": ["The learned potential PET-MAD, first guess at the structure, which DFT may not use (12 atoms): 10 s on 4 vCPUs (Intel Xeon).", "r²SCAN single point, 3 runs (12 atoms): from 8 s (24 k-points) to 20 s (144 k-points) on 4 vCPUs (AMD EPYC), summing to 46 s.", "r²SCAN relaxation (12 atoms, 48 k-points, 6 steps): 25 s on 4 vCPUs (AMD EPYC).", "r²SCAN single point with band energies, 2 runs (12 atoms, 48 k-points): 8 s (bands at 8 k-points) and 17 s (bands at 52 k-points) on 4 vCPUs (AMD EPYC).", "r²SCAN+SOC single point with band energies (12 atoms, 24 k-points, bands at 8 k-points): 12 s on 16 vCPUs (AMD EPYC).", "Together these used 10 vCPU-minutes."]}}